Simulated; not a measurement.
{"material": "V(110) on Y₂SiO₅(−111) (X2 oxyorthosilicate structure)", "family": "metal films on oxides and halides", "design": {"metal": "V(110)", "substrate": "Y2SiO5(-111)"}, "interface": "V(110) on Y₂SiO₅(−111) (X2 oxyorthosilicate structure)", "metal_structure": "bcc", "model": "A clean film on a clean face, at 0 K. It is strained to a common cell with at least six of its atoms to a layer, and never to a smaller one or a multiple of that, even where the two lattices match, so it usually meets the face at many different sites. The work of adhesion is the work to part them, or twice the metal's surface energy if that is less. The contact angle follows from it by the Young–Dupré equation.", "method": "r²SCAN+rVV10 with PAW at 450 eV, in the DFT code. The learned potential PET-MAD searched for the face's reconstruction and the film's placing, and DFT relaxed the lowest that it found, with the ceramic's lower half held and the film's outer layers rigid. There is no dipole correction. Each material's crystal and surface energy, and an insulator's band edges, were calculated once beforehand, and aren't among this design's timed runs.", "check_against_measurements": {"summary": "The work of adhesion was compared with published wetting, mostly read at second hand (Harding 1970, Ogino 1973, Li 1992, Gladkikh 2015, and others). Nearly all is of liquid drops, whose works were divided by 0.78, the median ratio of the liquids' measured tensions to the calculated surface energies. On 46 pairs, changes were 0.73 J/m² off, against 0.84 for predicting none, but changes of substrate alone were no better than predicting none, and Fe, Co and Ni on silica came out about 1 J/m² too low. So the least change is supported only for a change of metal. A single contact angle, fitted to all pairs, does better, at 0.60. Pairs that reacted in the laboratory were left out, though some are allowed here, such as Ti on MgO. The angle was not scored, and the height and the barrier are unchecked. Three pairs that were found later, on Y₂O₃ and BaTiO₃, were missed by 0.4 to 0.6 J/m², and leave those figures nearly as they are. Only 16 of the listed crystals were compared, so the rest are unchecked, as are films of Sb, Bi and compounds.", "properties": {"work of adhesion": {"bar": "missed, with an error in a change of 0.73 J/m² where at most 0.45 was allowed, and 73% of signs right where 80% were needed", "least_change_taken_as_resolved": "0.8 J/m²"}}, "failed": {"a work of adhesion's change between two substrates": "an error in a change of 0.68 J/m², against a bar of 0.45 and 0.60 for predicting no change"}}, "work_of_adhesion_J_per_m2": 1.78, "work_to_part_J_per_m2": 1.78, "work_to_part_before_sides_relax_J_per_m2": 3.65, "work_to_part_by_PET_MAD_J_per_m2": 1.57, "given_back_as_sides_relax_J_per_m2": {"film": 0.31, "ceramic": 1.56}, "contact_angle_degrees": 113, "metal_surface_energy_J_per_m2": 2.92, "ceramic_surface_energy_mean_of_both_faces_J_per_m2": 1.4, "first_layer_above_highest_ceramic_atom_angstrom": 1.18, "first_layer_to_nearest_ceramic_atom": {"V–O": {"least_angstrom": 1.96, "mean_angstrom": 2.56, "film_atoms": 12, "film_atoms_near_the_least": 8, "near_means_within_angstrom": 0.35}, "V–Y": {"least_angstrom": 2.69, "mean_angstrom": 3.35, "film_atoms": 12, "film_atoms_near_the_least": 2, "near_means_within_angstrom": 0.35}, "V–Si": {"least_angstrom": 2.85, "mean_angstrom": 4.11, "film_atoms": 12, "film_atoms_near_the_least": 2, "near_means_within_angstrom": 0.35}}, "in_the_top_angstrom_of_a_cell_of_the_bare_face": "4 O and 2 Y", "area_angstrom2": 75.7, "film_principal_strains": [0.0512, -0.0412], "angle_as_laid_between_film_shortest_in_plane_bond_and_face_shortest_repeat_degrees": 0.0, "k_mesh": [3, 3, 1], "electron_barrier_with_HSE06_edges_eV": 1.54, "ceramic_HSE06_gap_on_its_mesh_eV": 6.59, "barrier_range_over_the_middle_atoms_eV": 0.43, "barrier_definition": "The bulk's HSE06 conduction edge, lined up on the electrostatic potential at the slab's middle atoms, less the slab's r²SCAN+rVV10 Fermi level. The range is the span of those atoms' line-ups. That span is between single sites of a thin, relaxed slab, and isn't the mean's error. In 173 test designs the innermost atoms alone moved the mean by at most about 0.25 eV.", "bulk_HSE06_and_r2SCAN_edges_seconds_on_16_CPUs": 223, "crystals": ["Y₂SiO₅ is indexed in C2/c, with a = 14.403 Å, b = 6.693 Å, c = 10.373 Å, β = 122.2°, as DFT relaxed it. It started from the Crystallography Open Database's entry 1542007, which PET-MAD relaxed first."], "structure_relaxed_by_PET_MAD": {"cell_angstrom": [[0.085, 7.94, 0.0], [-9.538, 0.0, 0.0], [0.0, 0.0, 29.771]], "elements": ["O", "O", "Y", "O", "O", "Y", "O", "Si", "O", "Y", "Y", "O", "O", "O", "Si", "O", "O", "Si", "O", "O", "O", "Y", "Y", "O", "Si", "O", "Y", "O", "O", "Y", "O", "O", "O", "O", "Y", "O", "O", "Y", "O", "Si", "O", "Y", "Y", "O", "O", "O", "Si", "O", "O", "Si", "O", "O", "O", "Y", "Y", "O", "Si", "O", "Y", "O", "O", "Y", "O", "O", "V", "V", "V", "V", "V", "V", "V", "V", "V", "V", "V", "V", "V", "V", "V", "V", "V", "V", "V", "V", "V", "V", "V", "V", "V", "V", "V", "V", "V", "V", "V", "V", "V", "V", "V", "V", "V", "V", "V", "V", "V", "V", "V", "V", "V", "V", "V", "V"], "positions_angstrom": [[-7.999, 5.93, 5.5], [-3.49, 0.671, 5.676], [-0.515, 5.414, 5.823], [-5.55, 6.91, 6.27], [-6.074, 1.439, 6.547], [-7.879, 0.114, 6.346], [-2.186, 4.026, 6.318], [-4.835, 0.364, 6.511], [-0.557, 7.296, 6.732], [-6.557, 5.156, 7.059], [-1.949, 1.122, 7.151], [-9.173, 1.95, 7.126], [-9.205, 4.611, 7.642], [-4.619, 4.204, 7.642], [-2.986, 4.218, 7.715], [-4.214, 0.438, 8.06], [-7.638, 6.921, 8.176], [-8.74, 3.122, 8.179], [-7.147, 3.366, 8.405], [-2.71, 2.829, 8.592], [-2.463, 5.534, 8.537], [-0.366, 6.321, 9.042], [-5.153, 2.339, 9.008], [-1.608, 0.215, 9.237], [-7.025, 7.272, 9.664], [-9.395, 2.911, 9.652], [-3.55, 7.168, 9.814], [-5.685, 6.387, 9.869], [-6.86, 0.904, 9.85], [-1.734, 2.018, 10.497], [-8.217, 6.623, 10.564], [-3.86, 1.212, 10.728], [-5.675, 3.308, 11.034], [-1.267, 5.788, 11.15], [-7.782, 2.445, 11.189], [-2.673, 3.593, 11.859], [-3.797, 6.027, 11.832], [-5.936, 5.308, 11.867], [-0.105, 1.379, 11.976], [-2.456, 5.163, 12.08], [-7.896, 4.266, 12.445], [-4.38, 2.225, 12.584], [-9.136, 6.06, 12.629], [-7.043, 6.946, 13.297], [-6.787, 1.699, 13.253], [-2.339, 1.404, 13.445], [-0.721, 1.321, 13.469], [-1.935, 5.464, 13.621], [-5.297, 4.176, 13.787], [-6.328, 0.272, 13.948], [-4.74, 0.255, 13.683], [-0.406, 7.749, 14.067], [-0.05, 2.432, 14.43], [-7.57, 3.447, 14.641], [-2.799, 7.408, 14.581], [-8.946, 5.151, 14.788], [-4.703, 4.461, 15.284], [-6.673, 0.3, 15.539], [-1.344, 4.01, 15.354], [-3.54, 3.38, 15.61], [-4.179, 5.951, 15.604], [-8.497, 7.092, 15.658], [-6.027, 4.149, 16.226], [-2.491, 7.972, 16.704], [-11.005, 6.761, 17.925], [-10.93, 9.34, 17.95], [-13.344, 8.724, 17.926], [-15.815, 8.27, 17.55], [-18.127, 7.462, 18.328], [-10.932, 12.021, 18.219], [-13.162, 11.263, 17.672], [-15.756, 10.765, 17.876], [-18.12, 10.11, 17.953], [-13.291, 6.07, 17.684], [-15.787, 13.391, 17.849], [-18.142, 12.714, 18.01], [-9.835, 5.769, 20.079], [-9.849, 8.449, 20.074], [-12.229, 7.723, 19.988], [-14.576, 7.114, 19.891], [-16.908, 6.419, 20.047], [-9.733, 11.033, 20.066], [-12.199, 10.368, 20.003], [-14.553, 9.756, 19.948], [-16.9, 9.133, 19.994], [-12.192, 13.051, 19.996], [-14.534, 12.402, 19.866], [-16.901, 11.749, 19.984], [-11.019, 6.77, 22.166], [-10.991, 9.417, 22.166], [-13.382, 8.755, 22.166], [-15.774, 8.093, 22.166], [-18.165, 7.432, 22.166], [-10.962, 12.063, 22.166], [-13.354, 11.402, 22.166], [-15.745, 10.74, 22.166], [-18.137, 10.078, 22.166], [-13.411, 6.108, 22.166], [-15.717, 13.387, 22.166], [-18.109, 12.725, 22.166], [-9.838, 5.777, 24.271], [-9.809, 8.424, 24.271], [-12.201, 7.762, 24.271], [-14.592, 7.101, 24.271], [-16.984, 6.439, 24.271], [-9.781, 11.071, 24.271], [-12.172, 10.409, 24.271], [-14.564, 9.748, 24.271], [-16.955, 9.086, 24.271], [-12.144, 13.056, 24.271], [-14.536, 12.394, 24.271], [-16.927, 11.733, 24.271]]}, "structure_relaxed_by_DFT": {"cell_angstrom": [[0.085, 7.94, 0.0], [-9.538, 0.0, 0.0], [0.0, 0.0, 29.771]], "elements": ["O", "O", "Y", "O", "O", "Y", "O", "Si", "O", "Y", "Y", "O", "O", "O", "Si", "O", "O", "Si", "O", "O", "O", "Y", "Y", "O", "Si", "O", "Y", "O", "O", "Y", "O", "O", "O", "O", "Y", "O", "O", "Y", "O", "Si", "O", "Y", "Y", "O", "O", "O", "Si", "O", "O", "Si", "O", "O", "O", "Y", "Y", "O", "Si", "O", "Y", "O", "O", "Y", "O", "O", "V", "V", "V", "V", "V", "V", "V", "V", "V", "V", "V", "V", "V", "V", "V", "V", "V", "V", "V", "V", "V", "V", "V", "V", "V", "V", "V", "V", "V", "V", "V", "V", "V", "V", "V", "V", "V", "V", "V", "V", "V", "V", "V", "V", "V", "V", "V", "V"], "positions_angstrom": [[-7.999, 5.93, 5.5], [-3.49, 0.671, 5.676], [-0.515, 5.414, 5.823], [-5.55, 6.91, 6.27], [-6.074, 1.439, 6.547], [-7.879, 0.114, 6.346], [-2.186, 4.026, 6.318], [-4.835, 0.364, 6.511], [-0.557, 7.296, 6.732], [-6.557, 5.156, 7.059], [-1.949, 1.122, 7.151], [-9.173, 1.95, 7.126], [-9.205, 4.611, 7.642], [-4.619, 4.204, 7.642], [-2.986, 4.218, 7.715], [-4.214, 0.438, 8.06], [-7.638, 6.921, 8.176], [-8.74, 3.122, 8.179], [-7.147, 3.366, 8.405], [-2.71, 2.829, 8.592], [-2.463, 5.534, 8.537], [-0.366, 6.321, 9.042], [-5.153, 2.339, 9.008], [-1.608, 0.215, 9.237], [-7.025, 7.272, 9.664], [-9.395, 2.911, 9.652], [-3.55, 7.168, 9.814], [-5.685, 6.387, 9.869], [-6.86, 0.904, 9.85], [-1.734, 2.018, 10.497], [-8.217, 6.623, 10.564], [-3.86, 1.212, 10.728], [-5.678, 3.288, 11.008], [-1.272, 5.788, 11.121], [-7.78, 2.422, 11.226], [-2.672, 3.589, 11.835], [-3.807, 6.003, 11.776], [-5.951, 5.294, 11.859], [-0.112, 1.318, 11.943], [-2.462, 5.164, 12.064], [-7.909, 4.264, 12.392], [-4.377, 2.228, 12.603], [-9.139, 6.066, 12.628], [-7.036, 6.93, 13.237], [-6.782, 1.68, 13.25], [-2.339, 1.396, 13.416], [-0.721, 1.286, 13.445], [-1.948, 5.467, 13.595], [-5.313, 4.183, 13.745], [-6.321, 0.239, 13.925], [-4.732, 0.238, 13.65], [-0.41, 7.73, 14.069], [-0.046, 2.427, 14.358], [-7.582, 3.449, 14.642], [-2.809, 7.409, 14.618], [-8.954, 5.142, 14.728], [-4.719, 4.475, 15.244], [-6.663, 0.202, 15.513], [-1.348, 3.974, 15.296], [-3.549, 3.397, 15.527], [-4.211, 5.966, 15.565], [-8.509, 7.06, 15.673], [-6.037, 4.157, 16.185], [-2.533, 7.917, 16.716], [-10.973, 6.756, 17.955], [-10.9, 9.396, 17.934], [-13.344, 8.765, 17.943], [-15.819, 8.298, 17.531], [-18.106, 7.514, 18.327], [-10.916, 12.047, 18.148], [-13.121, 11.284, 17.636], [-15.717, 10.786, 17.826], [-18.07, 10.131, 17.972], [-13.26, 6.058, 17.659], [-15.788, 13.408, 17.836], [-18.162, 12.757, 18.013], [-9.806, 5.763, 20.043], [-9.818, 8.464, 20.055], [-12.228, 7.725, 19.991], [-14.545, 7.114, 19.828], [-16.84, 6.43, 20.028], [-9.722, 11.053, 20.032], [-12.183, 10.372, 19.962], [-14.531, 9.758, 19.93], [-16.847, 9.149, 19.988], [-12.196, 13.04, 19.987], [-14.498, 12.404, 19.836], [-16.846, 11.764, 19.963], [-10.989, 6.769, 22.078], [-10.961, 9.416, 22.078], [-13.352, 8.754, 22.078], [-15.744, 8.092, 22.078], [-18.135, 7.43, 22.078], [-10.933, 12.062, 22.078], [-13.324, 11.401, 22.078], [-15.716, 10.739, 22.078], [-18.107, 10.077, 22.078], [-13.381, 6.107, 22.078], [-15.687, 13.386, 22.078], [-18.079, 12.724, 22.078], [-9.808, 5.776, 24.182], [-9.779, 8.423, 24.182], [-12.171, 7.761, 24.182], [-14.562, 7.1, 24.182], [-16.954, 6.438, 24.182], [-9.751, 11.07, 24.182], [-12.143, 10.408, 24.182], [-14.534, 9.746, 24.182], [-16.926, 9.085, 24.182], [-12.114, 13.055, 24.182], [-14.506, 12.393, 24.182], [-16.897, 11.731, 24.182]]}, "notes_on_the_results": {"warnings": ["The ceramic's top, from which the height is taken, is at its highest O, and 0.54 Å above the bare face's. Of the atoms in its outer 1 Å, 5 of 5 O have risen by 0.14 to 0.54 Å and 1 of 2 Y has sunk by 0.18 Å. The rest have kept their heights within 0.1 Å."]}, "run_times": ["search of a film's placings with PET-MAD (112 atoms): 142 s on 16 vCPUs (AMD EPYC).", "r²SCAN+rVV10 relaxation of a slab, 6 runs (48 to 112 atoms): 38 to 580 s each on 16 vCPUs (AMD EPYC, Intel Xeon).", "r²SCAN+rVV10 levels of a slab (112 atoms): 73 s on 16 vCPUs (AMD EPYC)."]}